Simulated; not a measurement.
{"formula": "Cs2Na2NpS4", "space_group": "C2/m", "property": "magnetic ground state among collinear orders", "method": {"name": "r²SCAN+rVV10", "program": "dft", "known_error": "On compounds of Ce, Yb and the actinides in our tests, it told rightly whether a magnet has a net moment or is an antiferromagnet in 29 of 41, and gave moments to 30 of 43 that have no magnetic order."}, "notes": ["The moments are spins alone, and a site's is that within a sphere whose radius is about 0.4 of its atom's shortest bond.", "A label such as S1 counts that element's sites, in the structure's order.", "The values with spin–orbit coupling rest on a further run, with no atom moved and the spins started along c. All the others leave it out. A small change in an actinide's spin doesn't show that the coupling matters little.", "A partly filled 5f shell has several states in r²SCAN, and a calculation can end in one that is up to 0.1 eV per atom above the lowest, with another gap and another ranking of the magnetic orders.", "The moments on neptunium are the spins alone, without the orbital moment, which opposes the spin and is usually as large or larger. The real moments on neptunium, and their order, may be quite different, or they may vanish.", "The fillings of the 5f orbitals in these states weren't compared, so some of the difference between them may not be a coupling of the spins.", "r²SCAN puts the filled 5f levels of neptunium too high and the empty ones too low, so the real gap may be much wider than r²SCAN's.", "With spin–orbit coupling a gap in r²SCAN+rVV10 is usually too narrow, so it needn't be nearer the real one than the gap without."], "caution": "Some of these results are doubtful; see the notes after them.", "structure": {"cell": {"a": 15.907, "b": 4.275, "c": 8.007, "beta": 110.09}, "sites": [["Cs", "4i", 0.1368, 0, 0.5582], ["Na", "4i", 0.3205, 0, 0.0297], ["Np", "2a", 0, 0, 0], ["S", "4i", 0.1805, 0, 0.1627], ["S", "4i", 0.4927, 0, 0.2195]], "relaxed_in": "r²SCAN+rVV10", "starting_structure": "a calculated one from the Alexandria database"}, "values": {"magnetic_order": "antiferromagnetic", "kind_of_order_is_decided_in_this_method": true, "net_moment_μB_per_formula_unit": 0.0, "site_moments_μB": {"Np": [2.97, -2.97], "S1": [0.04, -0.04]}, "with_spin_orbit": {"sizes_of_spin_moments_μB": {"Np": 2.8}}, "without_it_on_the_same_k_points": {"sizes_of_spin_moments_μB": {"Np": 2.97}}, "list_of_orders": [{"order": "the ground state's order (spins opposed in all of the Np–Np pairs at 4.27 Å, none at 8.00 Å and half at 8.28 Å)", "energy_meV_per_magnetic_atom": -141}, {"order": "spins opposed in none of the Np–Np pairs at 4.27 Å, all at 8.00 Å and none at 8.28 Å", "energy_meV_per_magnetic_atom": 0.0}, {"order": "parallel spins", "energy_meV_per_magnetic_atom": 0}, {"order": "spins opposed in none of the Np–Np pairs at 4.27 Å, none at 8.00 Å and all at 8.28 Å", "energy_meV_per_magnetic_atom": 0.1}]}, "ground_state": {"method": "r²SCAN+rVV10", "program": "dft", "energy_above_hull_meV_per_atom": 44}, "notes_on_the_results": {"notes": ["By their coarse meshes of k-points, the list's energies can be several meV off.", "Spins are opposed in all of the Np–Np pairs at 4.27 Å. The spins form alternating (110) layers, 4.1 Å apart.", "This is the lowest state found from seven collinear starts. The list's distances and energies, per Np, are from rougher runs with fewer k-points, on the structure relaxed from parallel spins. With the two compared states relaxed and with the full k-points, this state lies 144 meV per Np below parallel spins. The list leaves out further states, from +0.3 up."]}}